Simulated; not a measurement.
{"formula": "AuSb(PO4)2", "space_group": "C2/m", "property": "Mössbauer parameters", "of": {"nucleus": "121Sb"}, "method": {"name": "r²SCAN", "program": "dft", "known_error": "In our tests its isomer shifts missed 16 measured ones by 0.5 mm/s on average, and its quadrupole couplings missed 83 measured ones of various elements, three of them Sb's, by 10% in the median."}, "notes": ["The parameters are for atoms at rest. Velocities are for the γ ray of 37.13 keV. The coupling is eQVzz, for the ground level's tabulated quadrupole moment Q of −543 mb (Stone, IAEA, INDC(NDS)-0833, 2021).", "The isomer shift is against InSb, from the density at the nucleus by a straight line that is fitted to the measured shifts of 16 sites. In our tests that line put InSb itself at +0.47 mm/s, and not at zero. How well it ranks similar crystals hasn't been tested.", "Spin–orbit coupling is left out, which can move the gradients at and beside Au and Sb. In our tests it moved some heavy elements' by next to nothing, and Bi's in Bi₂Se₃ by over half.", "The remaining notes are on the crystal's structure and ground state.", "In our tests on compounds of Rh, Ir, Pd, Pt or Au with oxygen or a halogen, the gap in r²SCAN was typically 30 to 50% narrower than HSE06's, which may itself be too wide.", "With spin–orbit coupling a gap in r²SCAN is usually too narrow, so it needn't be nearer the real one than the gap without."], "structure": {"cell": {"a": 8.319, "b": 5.212, "c": 8.458, "beta": 100.99}, "sites": [["Au", "2a", 0, 0, 0], ["Sb", "2c", 0, 0, 0.5], ["P", "4i", 0.3169, 0, 0.3076], ["O", "4i", 0.2174, 0, 0.4446], ["O", "4i", 0.2245, 0, 0.1393], ["O", "8j", 0.0688, 0.2614, 0.6654]], "relaxed_in": "r²SCAN", "starting_structure": "a calculated one from the Alexandria database"}, "values": {"sites": {"Sb": {"isomer_shift_mm_per_s": 9.84, "quadrupole_coupling_mm_per_s": 2.1, "Vzz_1e21_V_per_m2": -4.8, "asymmetry": 0.39, "Vzz_axis": "along b"}}}, "ground_state": {"method": "r²SCAN", "program": "dft", "energy_above_hull_meV_per_atom": 30, "magnetic_order": "none"}, "notes_on_the_results": {"notes": ["By Löwdin's projections, Sb's valence shell holds 0.91 s and 1.66 p electrons, of which the p orbital along the axis of Vzz holds 0.57 electrons, and the two across it 0.54 each on average. These counts move charge from anions to cations, so they compare only between sites with like neighbours, and to about 0.03 electron. In our tests an imbalance of under 0.2 electron followed the gradient poorly. In a few test crystals an s electron was worth about −19 mm/s of shift, and a p electron +1."]}, "run_times": {"this_property": ["r²SCAN single point with electric field gradients (12 atoms, 240 k-points): 20 s on 4 vCPUs (AMD EPYC).", "r²SCAN single point (12 atoms, 240 k-points): 22 s on 4 vCPUs (AMD EPYC).", "Together these used 2.8 vCPU-minutes."]}}